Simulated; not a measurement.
{"formula": "BaCa3Pd", "space_group": "Cm", "property": "relaxed structure and formation energy", "method": {"name": "r²SCAN", "program": "dft", "known_error": "On alloys and other crystals with few anions or none in our tests, it missed measured formation enthalpies by 0.05 eV per atom and volumes by 1.5% on average. Its competing phases and elements may have used any of our builds. Put on one zero, their energies agreed within 0.13 meV per atom in nine of ten, but about one magnetic run in fifty ended in another state."}, "notes": ["A learned potential took the relaxation's first steps, and DFT finished it. No distortion of lower symmetry was looked for, except any that an order of spins or orbitals brings, so the crystal may be unstable against one.", "The hull is built from a list of measured and predicted phases of these elements, in the same method. Most of those were relaxed by a learned potential and then loosely by DFT, which in a few left the potential's cell as it was.", "In our tests the cohesive energies of 22 transition metals missed by 0.4 eV per atom on average, and a compound carries its elements' errors in proportion.", "The states at the Fermi level are averaged over about 0.1 eV.", "A label such as Ba1 counts that element's sites, in the structure's order.", "The formation energy is relative to bcc Ba, fcc Ca and fcc Pd (ferromagnetic in r²SCAN, unlike the real metal; the moments lower that metal by about 10 meV per Pd atom).", "Our list of phases has no other structure of this formula, so none was compared.", "r²SCAN can give a metal moments that are too large, or that the real one lacks, and can choose the wrong order."], "caution": "Some of these results are doubtful; see the notes after them.", "values": {"formation_energy_eV_per_atom": -0.302, "energy_above_hull_meV_per_atom": 37, "cohesive_energy_eV_per_atom": 2.78, "band_gap_eV": 0.0, "states_at_fermi_level_per_eV_per_atom": 0.69, "unenhanced_sommerfeld_coefficient_mJ_per_K2_per_mol_of_atoms": 1.62, "density_g_per_cm3": 3.02, "volume_Å3_per_atom": 40.01, "magnetic_order": "ferromagnetic", "kind_of_order_is_decided_in_this_method": false, "net_moment_μB_per_formula_unit": 0.42, "dimensions_of_bonding": 3, "is_polar": true, "nearest_neighbours_Å": {"Ca–Pd": 2.85, "Ba–Pd": 3.1, "Ba–Ca": 4.06}, "neighbours": {"Ba1": "1 Pd at 3.10 Å, 11 Ca at 4.06 to 4.25 Å and 1 Ba at 4.37 Å", "Ba2": "11 Ca at 4.12 to 4.27 Å and 1 Ba at 4.37 Å", "Ca1": "1 Pd at 2.85 Å, 9 Ca at 4.00 to 4.25 Å and 3 Ba (1 at 4.12 and 2 at 4.16 Å)", "Ca2": "2 Pd at 2.86 and 2.88 Å (173° apart), 7 Ca at 3.96 to 4.13 Å and 3 Ba (1 at 4.15 and 2 at 4.16 Å)", "Ca3": "2 Pd at 2.90 and 2.92 Å (98° apart), 7 Ca at 3.83 to 4.25 Å and 4 Ba at 4.06 to 4.27 Å", "Ca4": "2 Pd at 2.86 and 2.87 Å (173° apart), 8 Ca at 3.97 to 4.34 Å and 4 Ba at 4.09 to 4.25 Å", "Pd1": "6 Ca at 2.85 to 2.90 Å [octahedron, angles 83 to 95°]", "Pd2": "5 Ca (1 at 2.86, 2 at 2.87 and 2 at 2.92 Å) and 1 Ba at 3.10 Å"}, "lowest_mixture_of_other_formulas": [{"formula": "Ca3Pd", "space_group": "Pnma", "share_of_atoms": 0.8, "formation_energy_eV_per_atom": -0.424, "structure_is_from": "the Materials Project"}, {"formula": "Ba", "share_of_atoms": 0.2}], "energy_above_that_mixture_meV_per_atom": 37}, "structure": {"cell": {"a": 14.268, "b": 8.313, "c": 7.12, "beta": 108.62}, "sites": [["Ba", "2a", 0, 0, 0], ["Ba", "2a", 0.2542, 0, 0.5426], ["Ca", "2a", 0.5069, 0, 0.0268], ["Ca", "2a", 0.745, 0, 0.5135], ["Ca", "4b", 0.2545, 0.2697, 0.0325], ["Ca", "4b", 0.5029, 0.2389, 0.5154], ["Pd", "2a", 0.6241, 0, 0.7694], ["Pd", "2a", 0.8846, 0, 0.3018]], "relaxed_in": "r²SCAN", "before_relaxation": {"source": "a calculated one from the Alexandria database", "space_group": "Cm", "cell": {"a": 14.262, "b": 8.282, "c": 7.104, "beta": 108.48}, "sites": [["Ba", "2a", 0, 0, 0], ["Ba", "2a", 0.2489, 0, 0.5408], ["Ca", "2a", 0.5021, 0, 0.0311], ["Ca", "2a", 0.7423, 0, 0.5169], ["Ca", "4b", 0.2528, 0.2665, 0.0352], ["Ca", "4b", 0.499, 0.2378, 0.5165], ["Pd", "2a", 0.6213, 0, 0.7753], ["Pd", "2a", 0.8816, 0, 0.3026]]}}, "notes_on_the_results": {"notes": ["The magnetic order is undecided, since no order with opposed spins was tried."]}, "run_times": {"relaxation_and_ground_state": ["The learned potential PET-MAD, first guess at the structure, which DFT may not use (10 atoms): 11 s on 4 vCPUs (AMD EPYC).", "r²SCAN single point, 2 runs (10 atoms): 35 s (105 k-points, light settings) and 2.4 min (30 k-points, spin-polarised) on 4 vCPUs (Intel Xeon).", "r²SCAN single point, 2 runs (10 atoms, 105 k-points, spin-polarised, light settings): 48 to 57 s each on 16 vCPUs (Intel Xeon).", "r²SCAN relaxation, 4 runs (10 atoms): from 24 s (105 k-points, 5 steps) to 2.3 min (216 k-points, spin-polarised, 2 steps) on 16 vCPUs (Intel Xeon), summing to 5.7 min.", "r²SCAN single point with band energies (10 atoms, 216 k-points, bands at 150 k-points, spin-polarised): 2.6 min on 16 vCPUs (Intel Xeon).", "Together these used 2.9 vCPU-hours."]}}